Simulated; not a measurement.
{"formula": "Pd3PtAg4", "space_group": "Immm", "property": "relaxed structure and formation energy", "method": {"name": "r²SCAN", "program": "dft", "known_error": "On alloys and other crystals with few anions or none in our tests, it missed measured formation enthalpies by 0.05 eV per atom and volumes by 1.5% on average. Its competing phases and elements may have used any of our builds. Put on one zero, their energies agreed within 0.13 meV per atom in nine of ten, but about one magnetic run in fifty ended in another state."}, "notes": ["A learned potential took the relaxation's first steps, and DFT finished it. No distortion of lower symmetry was looked for, except any that an order of spins or orbitals brings, so the crystal may be unstable against one.", "The values with spin–orbit coupling rest on a further run, with no atom moved. All the others leave it out.", "The hull is built from a list of measured and predicted phases of these elements, in the same method. Most of those were relaxed by a learned potential and then loosely by DFT, which in a few left the potential's cell as it was.", "In our tests the cohesive energies of 22 transition metals missed by 0.4 eV per atom on average, and a compound carries its elements' errors in proportion.", "The states at the Fermi level are averaged over about 0.1 eV.", "A label such as Pd1 counts that element's sites, in the structure's order.", "The formation energy is relative to fcc Pd (ferromagnetic in r²SCAN, unlike the real metal; the moments lower that metal by about 10 meV per Pd atom), fcc Pt and fcc Ag.", "Our list of phases has no other structure of this formula, so none was compared."], "structure": {"cell": {"a": 2.873, "b": 4.724, "c": 18.998}, "sites": [["Pd", "2a", 0, 0, 0], ["Pd", "4i", 0, 0, 0.2499], ["Pt", "2c", 0.5, 0.5, 0], ["Ag", "4j", 0.5, 0, 0.1255], ["Ag", "4j", 0.5, 0, 0.3742]], "relaxed_in": "r²SCAN", "before_relaxation": {"source": "a calculated one from the Alexandria database", "space_group": "Immm", "cell": {"a": 2.881, "b": 4.796, "c": 19.28}, "sites": [["Pd", "2a", 0, 0, 0], ["Pd", "4i", 0, 0, 0.2502], ["Pt", "2c", 0.5, 0.5, 0], ["Ag", "4j", 0.5, 0, 0.1257], ["Ag", "4j", 0.5, 0, 0.3745]]}}, "values": {"formation_energy_eV_per_atom": -0.029, "energy_above_hull_meV_per_atom": 48, "cohesive_energy_eV_per_atom": 3.71, "band_gap_eV": 0.0, "states_at_fermi_level_per_eV_per_atom": 0.47, "unenhanced_sommerfeld_coefficient_mJ_per_K2_per_mol_of_atoms": 1.1, "density_g_per_cm3": 12.18, "volume_Å3_per_atom": 16.11, "magnetic_order": "none", "formation_energy_with_spin_orbit_eV_per_atom": -0.025, "band_gap_with_spin_orbit_eV": 0.0, "states_at_fermi_level_with_spin_orbit_per_eV_per_atom": 0.47, "dimensions_of_bonding": 3, "is_polar": false, "nearest_neighbours_Å": {"Ag–Ag": 2.76, "Pd–Ag": 2.76, "Pd–Pt": 2.76}, "neighbours": {"Pd1": "4 Pt at 2.76 Å, 4 Ag at 2.78 Å and 2 Pd at 2.87 Å", "Pd2": "4 Ag (2 at 2.76 and 2 at 2.77 Å) and 6 Pd (4 at 2.76 and 2 at 2.87 Å)", "Pt": "4 Pd at 2.76 Å, 4 Ag at 2.79 Å and 2 Pt at 2.87 Å", "Ag1": "6 Ag (4 at 2.76 and 2 at 2.87 Å) and 4 Pd (2 at 2.77 and 2 at 2.78 Å)", "Ag2": "2 Pd at 2.76 Å, 6 Ag (4 at 2.76 and 2 at 2.87 Å) and 2 Pt at 2.79 Å"}, "lowest_mixture_of_other_formulas": [{"formula": "PdAg", "space_group": "R-3m", "share_of_atoms": 0.75, "formation_energy_eV_per_atom": -0.076, "structure_is_from": "the Materials Project"}, {"formula": "PtAg", "space_group": "R-3m", "share_of_atoms": 0.25, "formation_energy_eV_per_atom": -0.082, "structure_is_from": "the Materials Project"}], "energy_above_that_mixture_meV_per_atom": 48}, "notes_on_the_results": {"notes": ["No lower state came from starting with parallel or opposed spins. The first, coarse run had moments, which died in the relaxation."]}, "run_times": {"relaxation_and_ground_state": ["The learned potential PET-MAD, first guess at the structure, which DFT may not use (8 atoms): 10 s on 4 vCPUs (Intel Xeon).", "r²SCAN single point, 8 runs (8 atoms): from 14 s (64 k-points, spin-polarised) to 30 s (784 k-points) on 4 vCPUs, summing to 2.5 min.", "r²SCAN single point, 4 runs (16 atoms, spin-polarised, light settings): from 13 s (200 k-points) to 20 s (196 k-points) on 16 vCPUs (AMD EPYC), summing to 63 s.", "r²SCAN relaxation, 3 runs (8 atoms): from 17 s (784 k-points, 6 steps) to 22 s (400 k-points, spin-polarised, 5 steps) on 16 vCPUs (AMD EPYC), summing to 58 s.", "r²SCAN single point with band energies (8 atoms, 392 k-points, bands at 297 k-points): 15 s on 16 vCPUs (AMD EPYC).", "r²SCAN single point with density of states (8 atoms, 200 k-points, 1,600-point k-mesh for the density of states): 9 s on 16 vCPUs (AMD EPYC).", "r²SCAN+SOC single point with density of states (8 atoms, 200 k-points, 1,600-point k-mesh for the density of states): 37 s on 16 vCPUs (AMD EPYC).", "Together these used 59 vCPU-minutes."]}}